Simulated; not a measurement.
{"formula": "SrAuAl4Ge2", "space_group": "R-3m", "property": "Mössbauer parameters", "of": {"nucleus": "197Au"}, "method": {"name": "r²SCAN", "program": "dft", "known_error": "Those of linear gold(I) were 11 to 38% too small, and those of square-planar gold(III) up to 1.9 mm/s off, most of all where the measured one is near zero."}, "notes": ["Spin–orbit coupling is left out, which can move the gradients at and beside Au. In our tests it moved some heavy elements' by next to nothing, and Bi's in Bi₂Se₃ by over half.", "The line was fitted to shifts from −1.47 to +2.45 mm/s, so one outside that range may be further off."], "values": {"sites": {"Au": {"isomer_shift_mm_per_s": null, "quadrupole_splitting_mm_per_s": -0.84, "Vzz_1e21_V_per_m2": -7.92, "asymmetry": 0, "Vzz_axis": "along c (towards a neighbouring Al)"}}}, "structure": {"cell": {"a": 4.213, "c": 33.104}, "sites": [["Sr", "3a", 0, 0, 0], ["Au", "3b", 0, 0, 0.5], ["Al", "6c", 0, 0, 0.1934], ["Al", "6c", 0, 0, 0.4209], ["Ge", "6c", 0, 0, 0.2714]], "relaxed_in": "r²SCAN", "starting_structure": "a calculated one, made by putting other elements into a structure from the Materials Project or the Crystallography Open Database and relaxing it with the learned potential PET-OMat"}, "ground_state": {"method": "r²SCAN", "program": "dft", "energy_above_hull_meV_per_atom": 0, "magnetic_order": "none"}, "notes_on_the_results": {"notes": ["The parameters are for atoms at rest. Velocities are for the γ ray of 77.3 keV. The splitting has the sign of eQVzz, for the ground level's tabulated quadrupole moment Q of +547 mb (Stone, IAEA, INDC(NDS)-0833, 2021).", "At Au the isomer shift comes out as +5.56 mm/s.", "By Löwdin's projections in the DFT code, Au's d orbitals hold 9.48 electrons, and dxy + dx²−y² − (dxz + dyz)/2 − dz² is +0.01, with z along the axis of Vzz. These counts move charge from anions to cations, so they compare only between sites with like neighbours, and to about 0.03 electron. A positive imbalance makes Vzz more positive, but uneven p orbitals, which aren't counted, often outweigh it.", "The isomer shift is against a source in Pt, from the density at the nucleus by a straight line that is fitted to the measured shifts of 12 sites. It misses those by nearly a fifth of their range, so the shift isn't given as a value."]}, "run_times": {"this_property": ["r²SCAN single point with electric field gradients (8 atoms, 2,700 k-points): 1.8 min on 4 vCPUs (Intel Xeon).", "r²SCAN single point with electric field gradients on a coarser k-mesh as a check (8 atoms, 1,250 k-points): 45 s on 4 vCPUs (Intel Xeon).", "r²SCAN single point (8 atoms, 675 k-points): 16 s on 4 vCPUs (AMD EPYC).", "Together these used 11 vCPU-minutes."]}}